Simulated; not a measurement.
{"formula": "La2NiCu3Sn4", "space_group": "P-4m2", "property": "relaxed structure and formation energy", "method": {"name": "r²SCAN", "program": "dft", "known_error": "On alloys and other crystals with few anions or none in our tests, it missed measured formation enthalpies by 0.05 eV per atom and volumes by 1.5% on average. Its competing phases and elements may have used any of our builds. Put on one zero, their energies agreed within 0.13 meV per atom in nine of ten, but about one magnetic run in fifty ended in another state."}, "notes": ["A learned potential took the relaxation's first steps, and DFT finished it. No distortion of lower symmetry was looked for, except any that an order of spins or orbitals brings, so the crystal may be unstable against one.", "The values with spin–orbit coupling rest on a further run, with no atom moved. All the others leave it out.", "The hull is built from a list of measured and predicted phases of these elements, in the same method. Most of those were relaxed by a learned potential and then loosely by DFT, which in a few left the potential's cell as it was.", "In our tests the cohesive energies of 22 transition metals missed by 0.4 eV per atom on average, and a compound carries its elements' errors in proportion.", "The states at the Fermi level are averaged over about 0.1 eV.", "A label such as Cu1 counts that element's sites, in the structure's order.", "The formation energy is relative to double hcp La, ferromagnetic fcc Ni, fcc Cu and grey Sn.", "Our list of phases has no other structure of this formula, so none was compared.", "r²SCAN puts grey tin, the reference for Sn, about 0.1 eV per atom too far below white tin, the metal (against the real difference in Mehl et al., arXiv:2010.07168). So a metal's formation energy can be about 0.1 eV too high for each Sn atom, as our fit to measured intermetallics also finds, with a wide scatter. That changes its energy above the hull only where elemental Sn is a competing phase."], "structure": {"cell": {"a": 4.496, "c": 10.498}, "sites": [["La", "2g", 0, 0.5, 0.2368], ["Ni", "1a", 0, 0, 0], ["Cu", "1b", 0.5, 0.5, 0], ["Cu", "2g", 0, 0.5, 0.6354], ["Sn", "1c", 0.5, 0.5, 0.5], ["Sn", "1d", 0, 0, 0.5], ["Sn", "2g", 0, 0.5, 0.8795]], "relaxed_in": "r²SCAN", "before_relaxation": {"source": "a calculated one from the Alexandria database", "space_group": "P-4m2", "cell": {"a": 4.529, "c": 10.55}, "sites": [["La", "2g", 0, 0.5, 0.2357], ["Ni", "1a", 0, 0, 0], ["Cu", "1b", 0.5, 0.5, 0], ["Cu", "2g", 0, 0.5, 0.6364], ["Sn", "1c", 0.5, 0.5, 0.5], ["Sn", "1d", 0, 0, 0.5], ["Sn", "2g", 0, 0.5, 0.8799]]}}, "values": {"formation_energy_eV_per_atom": -0.505, "energy_above_hull_meV_per_atom": 27, "cohesive_energy_eV_per_atom": 4.23, "band_gap_eV": 0.0, "states_at_fermi_level_per_eV_per_atom": 0.46, "unenhanced_sommerfeld_coefficient_mJ_per_K2_per_mol_of_atoms": 1.1, "density_g_per_cm3": 7.84, "volume_Å3_per_atom": 21.22, "magnetic_order": "none", "formation_energy_with_spin_orbit_eV_per_atom": -0.505, "band_gap_with_spin_orbit_eV": 0.0, "states_at_fermi_level_with_spin_orbit_per_eV_per_atom": 0.47, "dimensions_of_bonding": 3, "is_polar": false, "nearest_neighbours_Å": {"Cu–Sn": 2.56, "Ni–Sn": 2.58, "La–Ni": 3.35}, "neighbours": {"La": "2 Ni at 3.35 Å, 6 Cu (2 at 3.35 and 4 at 3.45 Å) and 8 Sn (4 at 3.41 and 4 at 3.56 Å) [1 more Sn at 3.75 Å]", "Ni": "4 Sn at 2.58 Å, 4 Cu at 3.18 Å and 4 La at 3.35 Å", "Cu1": "4 Sn at 2.58 Å, 4 Ni at 3.18 Å and 4 La at 3.35 Å", "Cu2": "5 Sn (1 at 2.56 and 4 at 2.66 Å) and 4 La at 3.45 Å", "Sn1 and Sn2": "4 Cu at 2.66 Å, 4 Sn at 3.18 Å and 4 La at 3.56 Å [distorted cuboctahedron]", "Sn3": "3 Cu (1 at 2.56 and 2 at 2.58 Å), 2 Ni at 2.58 Å and 4 La at 3.41 Å [1 more La at 3.75 Å]"}, "lowest_mixture_of_other_formulas": [{"formula": "LaCu2Sn2", "space_group": "P4/nmm", "share_of_atoms": 0.5, "formation_energy_eV_per_atom": -0.501, "structure_is_from": "the Materials Project"}, {"formula": "LaNiCuSn2", "space_group": "P4/nmm", "share_of_atoms": 0.5, "formation_energy_eV_per_atom": -0.563, "structure_is_from": "OQMD"}], "energy_above_that_mixture_meV_per_atom": 27}, "notes_on_the_results": {"notes": ["No lower state came from starting with parallel or opposed spins."]}, "run_times": {"relaxation_and_ground_state": ["The learned potential PET-OMat, first guess at the structure, which DFT may not use (10 atoms): 7 s on 4 vCPUs (AMD EPYC).", "r²SCAN single point, 8 runs: from 12 s (10 atoms, 144 k-points, light settings) to 62 s (20 atoms, 72 k-points, spin-polarised, light settings) on 4 vCPUs (AMD EPYC), summing to 4.2 min.", "r²SCAN single point (20 atoms, 72 k-points, spin-polarised, light settings): 29 s on 16 vCPUs (AMD EPYC).", "r²SCAN relaxation (10 atoms, 196 k-points, 5 steps): 13 s on 16 vCPUs (AMD EPYC).", "r²SCAN single point with band energies (10 atoms, 216 k-points, bands at 121 k-points): 14 s on 16 vCPUs (AMD EPYC).", "r²SCAN single point with density of states (10 atoms, 147 k-points, 1,176-point k-mesh for the density of states): 15 s on 16 vCPUs (AMD EPYC).", "r²SCAN+SOC single point with density of states (10 atoms, 147 k-points, 1,176-point k-mesh for the density of states): 47 s on 16 vCPUs (AMD EPYC).", "Together these used 49 vCPU-minutes."]}}